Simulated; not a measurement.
{"conductor": "Al3Hf (D022)", "space_group": "I4/mmm (139)", "shape": "a free-standing wire along [100]", "atoms_in_the_bare_cut's_repeat": "Al30Hf10", "nominal_diameter_nm_at_r²SCAN's_lattice": 1.49, "series": ["The wires of Al3Hf (D022) along [100]"], "about": "The ballistic conductance counts the channels that are open along the current, with the atoms at rest. It's the most that this perfect periodic structure could pass, with ideal contacts, and isn't a resistivity: a real line conducts far less once it's longer than a mean free path, and roughness can scatter its surface's states most.", "method": "Plane-wave PAW DFT in VASP, in r²SCAN, PBEsol, RPBE and PBEsol+SOC, at 450 eV, with the datasets Al and Hf_pv, about 11 Å of vacuum and no dipole correction. The structure is r²SCAN's, and in PBEsol and RPBE it's scaled evenly to that method's own bulk volume, without being relaxed again. PBEsol+SOC adds spin–orbit coupling to PBEsol's converged potential from a run with no spin, without further self-consistency. The self-consistent run, which gives the work function, has a Gaussian smearing of 0.06 eV, and k-points that span 60 Å or more. In its fixed potential we took the bands and their slopes at 51 k-points in r²SCAN, on a mesh that is 3 times as fine near the Fermi level. Our own script then continued each level linearly across its cell of that mesh, found the chemical potential at 300 K, and averaged the number of open channels over the electrons' energies. The bulk's values are calculated likewise, along the same direction. The nominal diameter and cross-section are those of a cylinder that holds the conductor's atoms at the bulk's mean volume for an atom. The excess energy is at 0 K, over as much of the bulk crystal as its atoms make. 1 fΩ m² is 10⁻¹⁵ Ω m², and one quantum is 77.5 µS.", "structure_found_by": "Of the round cuts of about this diameter through the crystal, we took the one that breaks the fewest bonds for its girth and keeps near the formula, by a count of bonds and not by DFT. It keeps r²SCAN's bulk lattice along its axis, in the shortest repeat. PBEsol relaxed all its atoms, both as cut and from a shaken start with no symmetry. The shaken one ended no lower, to within 11 meV, so r²SCAN then relaxed the other. Longer repeats and other packings weren't searched, so it needn't be the lowest form, and a real wire might reconstruct or break up. r²SCAN's relaxation has 0.1 eV of smearing, and k-points that span 80 Å or more. With those it also tried a start with parallel moments and one with mixed signs. The cell is 0.042 eV lower with moments, so it was relaxed again with them, and the other methods start from those. Each method's final run also started from larger moments, whose state is taken, with no further relaxation, if it's over 3 meV lower. Another magnetic order may be lower still.", "tests": "Our sums gave free electrons' exact conductance within 1% in one, two and three dimensions, but they can miscount at a node or a small gap, usually upwards, unless the mesh there is very fine. Several metals' bulk conductances are within about 1% of those that a second code, our DFT code, gave by another method, and CoSi's and CuAl2's within 3%. A finer mesh moved most tested bulks' by at most about 1%. In six wires, of Cu, Ru, Mo, NiAl, CoSi and NbAs, a cutoff of 600 eV, 5 Å more vacuum or denser k-points in the self-consistent run moved r²SCAN's conductance by at most 1.3%, its excess energy by 0.2% and its work function by 0.09 eV (2%). Two other settings matter more. ", "lab_check": "The conductance hasn't been checked against measurements. The work functions missed our check, on 24 clean faces of ten elements, in films of 1.5 nm or more, against Derry, Kern and Worth's recommended values (as arXiv:1902.07811 quotes them). On average r²SCAN's were 0.28 eV (5.9%) off, PBEsol's 0.20 eV (4.2%) and RPBE's 0.41 eV (8.7%), mostly too low, where our mark was 5%. Their changes between faces were 38 to 43% off, against a mark of 35%, though about 89% had the right sign.", "doubts": ["Some of these results are doubtful; see the notes after them."], "results": {"r²SCAN": {"ballistic_conductance_along": {"[100]": {"in_quanta_of_2e2_over_h": 5.89, "per_area_of_the_cross_section_per_fOhm_m2": 0.263, "the_bulk's_per_fOhm_m2": 0.521, "over_the_bulk's": 0.505, "quanta_with_the_chemical_potential_shifted_by_eV": {"-0.2": 6.79, "-0.1": 5.82, "+0.1": 6.31, "+0.2": 6.36}, "percent_in_the_up_spin": 49, "conductivity_over_the_bulk's_if_all_states_had_one_lifetime": 0.186}}, "density_of_states_at_the_chemical_potential_per_eV_and_atom_of_the_conductor": 0.53, "the_bulk's_density_of_states": 0.289, "work_function_eV": 3.9, "excess_energy_eV_per_atom": 0.592, "excess_energy_per_nominal_surface_J_m2": 2.07, "moments_in_the_atoms'_spheres_muB": {"least": -0.05, "most": 0.22, "sum": 0.26}}, "PBEsol": {"lengths_scaled_by": 0.999, "ballistic_conductance_along": {"[100]": {"in_quanta_of_2e2_over_h": 5.76, "per_area_of_the_cross_section_per_fOhm_m2": 0.258, "the_bulk's_per_fOhm_m2": 0.521, "over_the_bulk's": 0.495, "quanta_with_the_chemical_potential_shifted_by_eV": {"-0.2": 6.75, "-0.1": 6.01, "+0.1": 6.96, "+0.2": 7.36}, "percent_in_the_up_spin": 49, "conductivity_over_the_bulk's_if_all_states_had_one_lifetime": 0.152}}, "density_of_states_at_the_chemical_potential_per_eV_and_atom_of_the_conductor": 0.664, "the_bulk's_density_of_states": 0.31, "work_function_eV": 3.91, "excess_energy_eV_per_atom": 0.603, "excess_energy_per_nominal_surface_J_m2": 2.12, "moments_in_the_atoms'_spheres_muB": {"least": 0.0, "most": 0.07, "sum": 0.09}}, "RPBE": {"lengths_scaled_by": 1.0134, "ballistic_conductance_along": {"[100]": {"in_quanta_of_2e2_over_h": 6.45, "per_area_of_the_cross_section_per_fOhm_m2": 0.281, "the_bulk's_per_fOhm_m2": 0.51, "over_the_bulk's": 0.55, "quanta_with_the_chemical_potential_shifted_by_eV": {"-0.2": 6.75, "-0.1": 6.1, "+0.1": 6.86, "+0.2": 6.82}, "percent_in_the_up_spin": 49, "conductivity_over_the_bulk's_if_all_states_had_one_lifetime": 0.188}}, "density_of_states_at_the_chemical_potential_per_eV_and_atom_of_the_conductor": 0.637, "the_bulk's_density_of_states": 0.316, "work_function_eV": 3.78, "excess_energy_eV_per_atom": 0.521, "excess_energy_per_nominal_surface_J_m2": 1.78, "moments_in_the_atoms'_spheres_muB": {"least": -0.01, "most": 0.17, "sum": 0.33}}, "PBEsol+SOC": {"lengths_scaled_by": 0.999, "ballistic_conductance_along": {"[100]": {"in_quanta_of_2e2_over_h": 5.47, "per_area_of_the_cross_section_per_fOhm_m2": 0.245, "the_bulk's_per_fOhm_m2": 0.514, "over_the_bulk's": 0.477, "quanta_with_the_chemical_potential_shifted_by_eV": {"-0.2": 6.91, "-0.1": 6.07, "+0.1": 6.04, "+0.2": 6.57}, "conductivity_over_the_bulk's_if_all_states_had_one_lifetime": 0.134}}, "density_of_states_at_the_chemical_potential_per_eV_and_atom_of_the_conductor": 0.658, "the_bulk's_density_of_states": 0.309}}, "agreement_on_the_conductance_per_area": {"[100]": {"range_across_methods_as_percent_of_their_mean": 14, "it_is": "below the bulk's in every method"}}, "inside_the_wire": {"about": "In r²SCAN. The shares of the conductance along [100] weigh each state by its projections on the atoms' spheres, which favour d orbitals.", "a_bond_joins_atoms_of_the_ideal_cut_within_A": 3.33, "percent_of_the_bulk's_bonds_lost": 20, "mean_change_in_a_bond's_length_percent": -1.2, "widest_distance_across_between_nuclei_A": 14.3, "percent_of_atoms_that_lost_a_bond": 60, "percent_of_the_conductance_on_those": 76}, "structure_in_r²SCAN": {"repeat_A": [[3.919, 0.0, 0.0]], "currents'_directions": {"[100]": [1.0, 0.0, 0.0]}, "atoms_A": [["Al", 0.0, 6.905, 12.459], ["Al", 1.959, 6.919, 10.22], ["Al", 1.959, 4.962, 12.456], ["Hf", 0.0, 5.003, 10.273], ["Hf", 0.0, 8.833, 10.29], ["Al", 1.959, 8.851, 12.466], ["Al", 1.959, 3.053, 10.207], ["Al", 0.0, 3.05, 12.418], ["Hf", 1.959, 6.897, 14.652], ["Al", 0.0, 6.924, 8.044], ["Al", 0.0, 4.937, 14.506], ["Al", 1.959, 4.974, 8.05], ["Al", 0.0, 8.869, 14.506], ["Al", 1.959, 8.882, 8.076], ["Hf", 1.959, 2.946, 14.633], ["Al", 0.0, 3.083, 8.047], ["Al", 1.959, 10.794, 10.195], ["Al", 0.0, 10.743, 12.415], ["Hf", 0.0, 1.089, 10.207], ["Al", 1.959, 1.127, 12.354], ["Hf", 1.959, 6.947, 5.855], ["Al", 0.0, 6.898, 16.69], ["Al", 0.0, 4.984, 5.899], ["Al", 1.959, 4.933, 16.728], ["Hf", 1.959, 10.9, 14.664], ["Al", 0.0, 10.812, 8.092], ["Al", 0.0, 0.847, 14.218], ["Al", 1.959, 1.226, 8.023], ["Al", 0.0, 8.922, 5.972], ["Al", 1.959, 8.83, 16.728], ["Hf", 1.959, 3.019, 5.879], ["Al", 0.0, 3.117, 16.64], ["Hf", 0.0, 12.766, 10.275], ["Al", 1.959, 12.767, 12.294], ["Al", 1.959, -0.927, 10.631], ["Al", 0.0, -0.977, 12.328], ["Hf", 1.959, 10.881, 5.938], ["Al", 0.0, 10.611, 16.684], ["Al", 0.0, 12.926, 13.935], ["Al", 1.959, 12.676, 8.118]], "their_moments_muB": [0.0, 0.0, 0.0, 0.01, 0.01, 0.0, 0.0, 0.0, 0.0, 0.0, 0.0, 0.0, 0.0, 0.0, -0.01, 0.0, 0.0, 0.0, -0.03, 0.0, 0.03, -0.01, 0.0, 0.0, 0.0, 0.0, 0.0, 0.01, -0.01, 0.0, 0.22, -0.04, -0.03, 0.0, 0.0, 0.0, 0.2, -0.02, 0.0, 0.0]}, "notes_on_the_results": {"doubts": ["An atom moved by 0.7 Å from the ideal cut, so this has partly rebuilt itself, and may no longer have the named faces or the crystal's packing.", "It has moments in r²SCAN, unlike the bulk in these runs. r²SCAN tends to overestimate a metal's moments, so they may be too large or spurious.", "The methods differ by over half on the largest moment, which is part of their spread.", "PBEsol's state has some spin, which PBEsol+SOC leaves out, so their difference needn't have the size, or even the sign, of spin–orbit coupling's own effect."]}, "run_times": ["r²SCAN relaxation of a bulk crystal, in VASP, 2 runs (4 atoms): 52 to 136 s each on 16 vCPUs (AMD EPYC).", "r²SCAN bands of a bulk crystal, in VASP (4 atoms): 878 s on 32 vCPUs (AMD EPYC).", "PBEsol relaxation of a bulk crystal, in VASP, 2 runs (4 atoms): 27 to 42 s each on 16 vCPUs (AMD EPYC, Intel Xeon).", "PBEsol bands of a bulk crystal, in VASP (4 atoms): 510 s on 32 vCPUs (AMD EPYC).", "RPBE relaxation of a bulk crystal, in VASP, 2 runs (4 atoms): 23 to 39 s each on 16 vCPUs (AMD EPYC, Intel Xeon).", "RPBE bands of a bulk crystal, in VASP (4 atoms): 536 s on 32 vCPUs (AMD EPYC).", "PBEsol bands with spin–orbit coupling of a bulk crystal, in VASP (4 atoms): 1,892 s on 32 vCPUs (AMD EPYC).", "PBEsol relaxation of a wire, in VASP, 2 runs (40 atoms): 1,272 to 1,389 s each on 32 vCPUs (AMD EPYC).", "r²SCAN relaxation of a wire, in VASP, 2 runs (40 atoms): 2,567 to 4,890 s each on 32 vCPUs (Intel Xeon).", "r²SCAN single point of a wire, in VASP, 3 runs (40 atoms): 1,483 to 3,868 s each on 32 vCPUs (AMD EPYC, Intel Xeon).", "r²SCAN bands of a wire, in VASP (40 atoms): 9,846 s on 32 vCPUs (AMD EPYC).", "r²SCAN single point of a bulk crystal, in VASP (4 atoms): 258 s on 16 vCPUs (Intel Xeon).", "PBEsol bands of a wire, in VASP (40 atoms): 3,645 s on 32 vCPUs (AMD EPYC).", "PBEsol single point of a wire, in VASP (40 atoms): 1,079 s on 32 vCPUs (AMD EPYC).", "PBEsol single point of a bulk crystal, in VASP (4 atoms): 127 s on 16 vCPUs (AMD EPYC).", "RPBE bands of a wire, in VASP (40 atoms): 4,661 s on 32 vCPUs (AMD EPYC).", "RPBE single point of a wire, in VASP (40 atoms): 909 s on 32 vCPUs (Intel Xeon).", "RPBE single point of a bulk crystal, in VASP (4 atoms): 122 s on 16 vCPUs (AMD EPYC).", "PBEsol bands with spin–orbit coupling of a wire, in VASP (40 atoms): 9,613 s on 32 vCPUs (AMD EPYC)."]}